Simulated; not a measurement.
{"formula": "K7Nb(SO4)6", "space_group": "R-3", "property": "point defect", "of": {"defect": "O vacancy", "site_is_one_of": [["O", "18f", -0.0042, 0.7385, 0.3347], ["O", "18f", 0.0114, 0.8473, 0.1325], ["O", "18f", 0.0149, 0.9026, 0.3775], ["O", "18f", 0.0887, 0.8579, 0.7235]]}, "method": {"name": "r²SCAN supercell at one k-point, searched from several starting structures in PBEsol, corrected for its size, and set against HSE06's band edges", "program": "VASP 6.6.1, with our DFT code for the band edges and the permittivity, and pydefect 0.10.1 for the correction", "known_error": "Seven anion vacancies' levels were 0.6 eV from measured ones on average; formation energies were 0.5 eV off for Schottky and Frenkel pairs, nearly all in halides, and a like calculation of neutral oxygen vacancies was 0.8 eV off."}, "notes": ["The remaining notes are on the crystal's structure and ground state.", "In a wide-gap oxide of Ti, V, Nb, Ta, Mo or W, the gap in r²SCAN is typically 0 to 15% below the measured edge of absorption, by our tests."], "caution": "Some of these results are doubtful; see the notes after them.", "structure": {"cell": {"a": 15.263, "c": 9.234}, "sites": [["K", "3a", 0, 0, 0], ["K", "18f", 0.0497, 0.447, 0.7814], ["Nb", "3b", 0, 0, 0.5], ["S", "18f", 0.0333, 0.1914, 0.7249], ["O", "18f", -0.0042, 0.7385, 0.3347], ["O", "18f", 0.0114, 0.8473, 0.1325], ["O", "18f", 0.0149, 0.9026, 0.3775], ["O", "18f", 0.0887, 0.8579, 0.7235]], "relaxed_in": "r²SCAN", "starting_structure": "a measured one from the Crystallography Open Database"}, "values": {"stable_charges": null, "transition_levels": null, "formation_energy_with_fermi_level_at_valence_band_top_eV": null, "formation_energy_with_fermi_level_in_mid_gap_eV": null}, "ground_state": {"method": "r²SCAN", "program": "our DFT code", "energy_above_hull_meV_per_atom": 0, "magnetic_order": "none"}, "notes_on_the_results": {"notes": ["Charges from +2 to 0 were calculated, in a supercell of 76 atoms whose images lie 10.7 Å apart. There, at one mean-value k-point, away from Γ, VASP relaxed six defect structures with PBEsol, and then, with r²SCAN, the best at each charge that the defect held. A relaxation stops, often at its first step in the second functional, once it is predicted to gain under 4 meV more in the first or 8 meV in the second, and that gain is counted. One that runs out of steps may have up to 50 meV left. The size correction (after Kumagai and Oba) uses a static permittivity taken as 6.5 to 9.0 by axis. In our DFT code's perturbation theory with r²SCAN a polar vibration is too near zero in frequency to fix the permittivity, and that vibration is taken as real and very soft. Of the four sites that O has, only three were calculated.", "The band edges are HSE06's, by our DFT code, 4.5 eV apart. Aligned by the mean electrostatic potential, HSE06's valence-band top lies 0.84 eV below r²SCAN's, and its conduction-band bottom 0.30 eV above r²SCAN's, whose gap is 3.36 eV with the supercell's settings. Unless it is said below, a deep level stays put while those edges move, so its depth changes by that edge's shift.", "The defect's levels aren't settled, since at a charge of +2 the whole cell rearranged. Started from the same rearrangement, the perfect supercell gains nothing that matters in PBEsol, so the rearrangement is the defect's own, and reaches too far for this cell.", "The study goes on without counting those runs of the defect, so none of the numbers below is settled. That leaves no calculated state at a charge of +2, though one there may be stable. It may lie far lower, so any formation energy below may be far too high, and any charge beyond those that were calculated is a guess. As the Fermi level rises through the gap, the defect's charge goes from +1 to 0. (+1/0) lies 1.70 eV above the valence-band top and 2.80 eV below the conduction-band bottom.", "At a charge of +1, with one unpaired electron and 95% of the atoms' spin on one S and three O, its nearest S (at first 1.46 Å away) moves about 0.1 Å outwards. At a charge of 0, its nearest S (at first 1.46 Å away) moves about 0.2 Å inwards.", "Formation energy, not settled: 0.85 eV with the Fermi level in mid-gap (−0.85 eV at the valence-band top and 0.85 eV at the conduction-band bottom), under the conditions of growth that favour the defect most, with a chemical potential, counted from the element at 0 K, of −1.93 eV for O, in equilibrium with elemental S, solid K₂SO₄ from the Materials Project and solid Nb₂O₅ from the Materials Project. Under the conditions that favour it least, it costs 0.83 eV more. Where the energy is below zero, the defect would form until it had moved the Fermi level.", "At a charge of +1 the defect can capture an electron from the conduction-band bottom, which frees 2.80 eV. Its luminescence isn't settled, since its levels aren't, so these numbers are only for information. The atoms then move, by 4.7 amu^½ Å in mass-weighted distance, and give 1.99 eV to phonons, so the emission peaks at 0.80 eV. Of that relaxation, 0.45 eV is the correction for the cell's size, mostly for the ions' polarisation beyond it. The motion and its forces are only those within the cell. By the forces that set off that motion, the phonons' mean energy is 71 meV, and so the Huang–Rhys factor is 28. That makes the band 0.88 eV wide at half its height in the cold, and 0.94 eV at 300 K. The two states' parabolas cross 0.08 eV up, which is the classical barrier to capture without light. Any error in HSE06's gap passes into these energies.", "At a charge of +2 at least one starting structure didn't settle, or rearranged the whole cell, and is left out. It didn't settle on every site, so a lower one may have been missed. No run was made at a negative charge, since the search stops where PBEsol shows no level of the defect's own for more electrons, so such a state isn't ruled out.", "These further numbers aren't settled. A state at a charge of +2 isn't counted, since the whole cell rearranged. If it is counted, then by r²SCAN's own states, at +2, +1 and 0, (+2/0) lies 1.92 eV above the valence-band top."]}, "run_times": {"this_property": ["Our DFT code, r²SCAN single point (38 atoms, 3×3×3 k-mesh): 15 s on 4 vCPUs (AMD EPYC).", "Our DFT code, HSE06 single point (38 atoms, 2×2×2 k-mesh): 78 s on 16 vCPUs (AMD EPYC).", "Our DFT code, r²SCAN single point with band energies (38 atoms, 32 k-points, bands at 4 k-points): 9 s on 16 vCPUs (AMD EPYC).", "Our DFT code, r²SCAN DFPT Γ-point phonons, permittivity and Born charges with their ground state (38 atoms, 3×3×3 k-mesh, further k-points of its own for the field's response): 88 s on 16 vCPUs (AMD EPYC).", "pydefect, finite-size charge corrections, 8 runs: 2 to 3 s each on 4 vCPUs, summing to 17 s.", "Its runs, timed or not, include those on the perfect crystal, and any on an element, but not those behind its hull of competing phases."]}}